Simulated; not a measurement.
{"step": "CH3OH* → CH2OH* + H*", "covered_by": "dmpd*, 2 in the cell, or 1.3 a nm²", "abbreviations": {"dmpd": "2,4-dimethylpentadienyl, C7H11"}, "face": "Ru(0001)", "about": "Part of a network of reactions for the thermal atomic layer deposition of Ru on itself. The slab was cut from the crystal at rev-vdW-DF2's lattice (a = 2.711, c = 4.276 Å), and is 6.4 Å thick, with its lowest 50% of atoms held. In rev-vdW-DF2's tests of this slab with Cl, CO and an adatom, a finer k-mesh than the energies' moved an energy of adsorption by up to 0.01 eV (0.5%), a wider cell (where the site was the same) by 0.01 eV (0.6%), and more held layers by 0.07 eV (3.3%), where the percentages are of those energies' mean size.", "method": "Plane-wave PAW DFT in our DFT code. rev-vdW-DF2 made the structures and vibrations, from starts that learned potentials proposed, and r²SCAN+rVV10, optB88-vdW and RPBE are single points on those structures. optB88-vdW is close kin to rev-vdW-DF2, so their agreement shows little. RPBE has no dispersion, so it binds large fragments too weakly, to the slab and to each other. A star marks what is adsorbed. Energies are electronic, with no zero-point energy unless they say so. PET-MAD ran with D3 dispersion. The slab is Ru100, with its lowest 50 atoms held, in a cell of 1.59 nm² by 25 Å, with a dipole correction. Its k-mesh is 2×2 shifted for structures and 3×3 shifted for energies, which are extrapolated from a Gaussian smearing of 0.2 eV. Each energy had a search for lower electronic states. rev-vdW-DF2's also tested for a magnet, and the other methods have spin only where it found one. In a bond or a structure the slab's atoms are marked (s) and the layer's (l), and z is from the slab's highest atom under the layer alone. Atoms count as bonded within 1.22 times the sum of their covalent radii plus 0.1 Å, and hollows of different stacking aren't told apart. Wavenumbers are with the slab held still, so by the reduced mass the stretch of a bond to one of its atoms is too low, by up to about half where that atom is much the lighter. The layer is held still too, so the stretch of a heavy atom's bond to one of its light atoms can be several times too low. The layer's copies are spectators, and whatever the equation names is added to them. Every structure has that same count, which stay whole on the slab but are arranged anew, and its energy is taken against the layer alone, as its own search arranged it, which needn't be the lowest way. What is added can squeeze the spectators into the rest of a small cell, which can cost more than on a wide face at this coverage. Only a metal atom that is added, bare or in a complex, may bond to spectators, and not if one of its ligands is their like. Any other bond to one counts as another species, and so as another step. Whether such a layer would form, or last at a process's temperature, isn't tested here. Each reactant and product is at its lowest found, in a cell of its own with the whole layer.", "the_layer_alone_in_rev-vdW-DF2": {"copies_by_their_bonds": {"C to 1 Ru (×3); C to 3 Ru (×2); H to 1 Ru": 2}}, "search": "The learned potential PET-MAD began 18 scans and 40 guesses with the bonds half made, tried tops in 112 further arrangements of the spectators, and refined the lowest. DFT tried 3 of its lowest paths, and a lower one may exist. Moves between sites, of the spectators too, are taken to be faster than the step.", "known_errors": ["Against 15 barriers of small molecules on Ru, Rh, Ir and NiAl, derived from measurements (three are those of functionals that match molecular beams, one of them RPBE), the mean absolute error was 0.41 eV (46% of the mean size) in rev-vdW-DF2, 0.50 (55%) in r²SCAN+rVV10, 0.35 (39%) in optB88-vdW and 0.16 (18%) in RPBE. On average rev-vdW-DF2 put the 7 from the gas 0.56 eV (77%) too low, the 5 splittings on the surface 0.29 eV (31%) too low and the 3 recombinations 0.28 eV (22%) too high. In rev-vdW-DF2, 29 differences between them of over 0.2 eV (0.87 on average) were 58% off, and 86% had the right sign. So rev-vdW-DF2 missed our pass mark (0.2 eV and 25%, with differences under 50% off and 85% right in sign). RPBE met it. Trends between faces are barely tested. No measured case had a halogen, a precursor or a large ligand, or was on Mo or a silicide.", "That check is of clean faces. Among spectators only two values were checked, water's binding among O on Ru and CO's barrier to burning among O on Rh (with 0.44 of a layer, against the measured 0.5), and the mean absolute error was 0.18 eV (20% of the mean size) in rev-vdW-DF2, 0.33 (37%) in r²SCAN+rVV10, 0.18 (21%) in optB88-vdW and 0.27 (30%) in RPBE. These are too few for a pass.", "A lower arrangement may exist. A fragment that is no step's reactant has seldom had such a start.", "Of 161 random states and tops on covered faces, a search twice as long from another seed found one lower by over 0.1 eV for 29 (18%), by 1.12 eV at most, and only a higher one for 25. It found one for 1 of the 2 that had none.", "In 14 random cases with no spin in the narrower cells, VASP's r²SCAN+rVV10 gave the saddles' heights over their two ends within 0.008 eV of this program's on average (1.0% of their mean size), and 0.04 eV at worst."], "outcome": "The top is a saddle that was converged on DFT's forces, with a negative curvature along its mode. DFT relaxations from its two sides gave the structures before and after it. Those could stop at 0.05 eV/Å, so either may be a shelf and no true minimum.", "top_above_the_reactants_eV": {"covered": {"rev-vdW-DF2": 0.68, "r²SCAN+rVV10": 0.68, "optB88-vdW": 0.79, "RPBE": 0.87, "range": "0.19 eV, 25% of their mean size (0.11 eV without RPBE)"}, "clean": {"rev-vdW-DF2": 0.66, "r²SCAN+rVV10": 0.64, "optB88-vdW": 0.77, "RPBE": 0.88}}, "top_above_the_free_molecule_eV": {"covered": {"rev-vdW-DF2": 0.04, "r²SCAN+rVV10": -0.12, "optB88-vdW": 0.14, "RPBE": 0.92, "range": "1.04 eV, 341% of their mean size (0.26 eV without RPBE)", "signs": "differ"}, "clean": {"rev-vdW-DF2": -0.1, "r²SCAN+rVV10": -0.27, "optB88-vdW": -0.01, "RPBE": 0.76}}, "top_above_the_products_eV": {"covered": {"rev-vdW-DF2": 0.89, "r²SCAN+rVV10": 0.88, "optB88-vdW": 0.98, "RPBE": 0.81, "range": "0.17 eV, 19% of their mean size (0.10 eV without RPBE)"}, "clean": {"rev-vdW-DF2": 0.91, "r²SCAN+rVV10": 0.99, "optB88-vdW": 0.87, "RPBE": 0.81}}, "reaction_energy_eV": {"covered": {"rev-vdW-DF2": -0.21, "r²SCAN+rVV10": -0.2, "optB88-vdW": -0.19, "RPBE": 0.05, "range": "0.26 eV, 160% of their mean size (0.02 eV without RPBE)", "signs": "differ, but only by RPBE's"}, "clean": {"rev-vdW-DF2": -0.25, "r²SCAN+rVV10": -0.35, "optB88-vdW": -0.1, "RPBE": 0.07}}, "rise_of_the_top_from_the_clean_face_eV": {"rev-vdW-DF2": 0.14, "r²SCAN+rVV10": 0.15, "optB88-vdW": 0.15, "RPBE": 0.16, "range": "0.02 eV, 13% of their mean size (0.01 eV without RPBE)", "signs": "agree"}, "rates": {"about": "By transition-state theory, at kT/h over the highest in free energy of the top and the two sides, with no tunnelling, diffusion or count of equivalent paths. Where two fragments meet, a constant is per site, and is to be multiplied by both coverages. The adsorbate's atoms vibrate harmonically on a rigid slab, with imaginary modes and those under 50 cm⁻¹ raised to that, which understates the entropy of what is loosely bound. They leave out the layer's own vibrations and the entropy of its arrangements.", "°C": [200, 300, 400], "forward": {"rev-vdW-DF2_zero_point_change_to_the_top_eV": -0.17, "rev-vdW-DF2_prefactor_over_the_top_at_300_°C_per_s": "9.3e+11", "log10_rate_constant_per_s": {"rev-vdW-DF2": [6.5, 7.5, 8.2], "r²SCAN+rVV10": [6.4, 7.4, 8.1], "optB88-vdW": [5.3, 6.5, 7.3], "RPBE": [4.5, 5.8, 6.8], "range": [2.0, 1.7, 1.4], "range_without_RPBE": [1.2, 1.0, 0.9]}}, "backward": {"rev-vdW-DF2_zero_point_change_to_the_top_eV": -0.01, "rev-vdW-DF2_prefactor_over_the_top_at_300_°C_per_s": "9.8e+12", "log10_rate_constant_per_s": {"rev-vdW-DF2": [3.6, 5.3, 6.5], "r²SCAN+rVV10": [3.7, 5.4, 6.5], "optB88-vdW": [2.7, 4.5, 5.8], "RPBE": [4.4, 6.0, 7.0], "range": [1.7, 1.5, 1.2], "range_without_RPBE": [1.0, 0.9, 0.7]}}, "from_the_gas": {"about": "Of an ideal gas that is trapped at every collision, and then either leaves or takes this step, on 15 sites a nm². It assumes a free way to where the path begins, which may be a ready hole in the layer, so the real chance may be orders of magnitude lower.", "collisions_per_site_and_s_at_10_Pa": [14000.0, 13000.0, 12000.0], "log10_chance_per_collision_if_the_way_in_is_free": {"rev-vdW-DF2": [-3.5, -3.6, -3.5], "r²SCAN+rVV10": [-1.8, -2.1, -2.3], "optB88-vdW": [-4.5, -4.4, -4.3], "RPBE": [-12.9, -11.3, -10.1], "range": [11.1, 9.2, 7.8], "range_without_RPBE": [2.7, 2.3, 2.0]}}}, "in_rev-vdW-DF2": {"apart": {"CH3OH*": "O to 1 Ru", "CH2OH*": "C to 1 Ru; O to 1 Ru", "H*": "H to 3 Ru"}, "along_the_path": {"before": {"eV_against_the_top_on_the_structures_mesh": -0.68, "parting_C1–H4_Å": 1.1, "bonded": "O to 1 Ru"}, "top": {"eV_against_the_top_on_the_structures_mesh": 0.0, "parting_C1–H4_Å": 1.47, "bonded": "C to 1 Ru; H to 1 Ru; O to 1 Ru"}, "after": {"eV_against_the_top_on_the_structures_mesh": -0.93, "parting_C1–H4_Å": 2.75, "bonded": "C to 2 Ru; H to 1 Ru; H to 3 Ru; O to 1 Ru"}}, "at_the_top": {"bonds_to_the_slab_Å": {"C1–Ru(s)": [2.3], "H4–Ru(s)": [1.71], "O5–Ru(s)": [2.33]}, "own_bonds_Å": {"C1–H2": 1.1, "C1–H3": 1.1, "C1–O5": 1.44, "O5–H6": 0.99}, "bader_charge_e": -0.18, "bader_charges_e": {"C1": 0.27, "H2": 0.03, "H3": 0.06, "H4": -0.03, "O5": -1.04, "H6": 0.53}, "work_function_eV": {"the_layer_alone": 3.85, "with_it": 3.66}, "wavenumbers_cm-1": "987i 119 136 167 243 391 497 554 743 897 1045 1160 1292 1387 1737 2934 3008 3307", "to_the_nearest_spectators_Å": ["H6–H(l) 2.90", "O5–H(l) 3.10"], "structure_Å": "C1 0.00 0.00 2.14; H2 -0.26 -0.66 2.99; H3 1.03 0.36 2.27; H4 -0.60 -1.02 1.27; O5 -0.87 1.16 2.13; H6 -1.80 0.83 2.09; Ru(s) 0.37 -0.56 -0.06; Ru(s) -0.99 1.73 -0.13; H(l) -4.39 2.14 2.09; H(l) -0.20 4.18 1.98"}}, "notes": ["Some of the clean face's values are from a cell of another width."], "doubts": ["The barrier to getting through the layer from the gas has no estimate here, and may be what limits this step."], "run_times": ["a search for a fragment's layers with the learned potential PET-MAD (244 atoms): 5,777 s on 16 vCPUs (AMD EPYC).", "anneals by molecular dynamics, and relaxations with a learned potential, and not DFT (136 atoms): 109 s on one shared H100.", "relaxations with a learned potential, and not DFT (136 atoms): 1 s on one shared H100.", "rev-vdW-DF2 relaxation of a slab in our DFT code, 4 runs (136 atoms): 282 to 364 s each on 16 vCPUs (AMD EPYC).", "rev-vdW-DF2 single point on a slab in our DFT code, with a search for lower electronic states, 4 runs (136 to 142 atoms): 92 to 1,024 s each on 16 vCPUs (AMD EPYC, Intel Xeon).", "a search for a fragment's poses with the learned potential PET-MAD (106 atoms): 218 s on 16 vCPUs (AMD EPYC).", "a search for a step's saddles with the learned potential PET-MAD, 2 runs (106 to 142 atoms): 1,890 to 2,447 s each on 16 vCPUs (AMD EPYC, Intel Xeon).", "a search for a fragment's poses among spectators with the learned potential PET-MAD (142 atoms): 487 s on 16 vCPUs (Intel Xeon).", "rev-vdW-DF2 search for a saddle and its ends in our DFT code, with the learned potential PET-MAD choosing the steps (142 atoms): 2,732 s on 16 vCPUs (Intel Xeon).", "r²SCAN+rVV10 single point on a slab in our DFT code, with a search for lower electronic states, 2 runs (136 to 142 atoms): 452 to 489 s each on 16 vCPUs (AMD EPYC).", "optB88-vdW single point on a slab in our DFT code, with a search for lower electronic states, 2 runs (136 to 142 atoms): 133 to 145 s each on 16 vCPUs (AMD EPYC).", "RPBE single point on a slab in our DFT code, with a search for lower electronic states, 2 runs (136 to 142 atoms): 117 to 125 s each on 16 vCPUs (AMD EPYC).", "rev-vdW-DF2 force constants of an adsorbate by finite differences in our DFT code (142 atoms): 2,187 s on 16 vCPUs (Intel Xeon)."]}